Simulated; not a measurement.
{"material": "amorphous SiO₂/largely crystalline HfO₂ with an oxide layer of 75% Ba and 25% Ca", "family": "dipole layers between amorphous silica and largely crystalline hafnia", "design": {"dopant": "Ca", "codopant": "Ba", "share": 75}, "added_cations_1e14_per_cm2": {"Ba": 5.44, "Ca": 1.81}, "method": "Learned potentials made this structure. NEP89 quenched the two films, and PET-MAD relaxed them, and then, with every mass set to 25 u, melted the middle of the stack at 5000 K, held it at 3200 K for 4.5 ps, cooled it to 1400 K in 9 ps and then to 100 K, and relaxed it. r²SCAN at 500 eV (PAW, Γ point, dipole correction) then relaxed it for up to 12 steps, towards 0.12 eV/Å. Atoms tagged 0 stayed where the potentials put them, and those tagged 2 moved as one body. The undoped stacks' and crystalline oxides' values were calculated beforehand in the DFT code, with the same PAW files. A threshold shift is the vacuum step of a blank, which is the same stack with a layer of HfO₂, less this stack's.", "check_against_measurements": "This method missed its check: for six elements, differences between mean shifts were 0.32 V off, where 0.25 was allowed and predicting no change gives 0.44. That supports a large change's direction, and not its size. The other quantities are unchecked. No measured shift was compared for Ba. No measured shift was compared for Ca.", "limits": "There is no silicon channel, gate metal or fixed charge, and the layer was put at the interface by hand. The potentials have no explicit long-range electrostatics. PET-MAD's energies favour large dipoles more than r²SCAN's do, so it probably exaggerates differences between layers. The slab's free faces can set its gap. The melt's height is fixed by an assumed volume for each oxide, which the added thickness mostly repeats.", "note": "This is one small glass. Its step scatters from glass to glass by 0.6 to 1.2 V, depending on the layer, so only the mean of many is a prediction. A state's shares are as the DFT code divides it among the atoms, and another division would give other shares.", "zero_of_the_shifts": "The blank only adds HfO₂ to HfO₂, which should shift nothing, yet its vacuum step lies 0.26 ± 0.05 V from that of the stack with no layer, for an unknown cause. So the zero of these shifts is unsure by about that much, and those from the blank were mostly more negative than the measured ones.", "threshold_shift_of_all_cells_V": {"mean": -1.33, "standard_error": 0.085, "cells": 128, "mean_from_the_stack_with_no_layer": -1.065}, "r2SCAN": {"vacuum_step_hafnia_less_silica_eV": -0.107, "slab_gap_eV": 4.059, "highest_filled_state_shares": {"O": 0.94, "Si": 0.03, "Hf": 0.0, "Ba": 0.02, "Ca": 0.0}, "lowest_empty_state_shares": {"O": 0.46, "Si": 0.0, "Hf": 0.54, "Ba": 0.01, "Ca": 0.0}, "threshold_shift_V": -1.289, "largest_force_left_eV_per_angstrom": 0.07, "dopants": {"Ba": {"effective_coordination_number": 5.64, "oxygen_bond_angstrom": 2.712, "share_of_its_oxygens_on_Si": 0.53, "share_of_its_oxygens_on_Hf": 0.59}, "Ca": {"effective_coordination_number": 5.18, "oxygen_bond_angstrom": 2.346, "share_of_its_oxygens_on_Si": 0.67, "share_of_its_oxygens_on_Hf": 0.42}}, "Si_O_Si_bridges": 41, "oxygens_on_one_Si": 14, "O_O_bonds": 0}, "structure_from_the_learned_potentials": {"cell_angstrom": [10.5, 10.5, 29.0], "elements": "O O Si O Si O O O O O Si Si O O O O O O O Si O O Si O O O O O Si O O O O Si O Si O Si O O Si O O O Si O O O Si O Si Si Si Si Si O O O O O O O O O Si Si Si Si O Si O Si O O O Hf O O O O O O O Hf Hf O O O O O Hf Hf O O O O O O Hf Hf O O Hf O Hf O O Hf Hf O Hf Hf O O Hf O Hf O O Hf O O O O O O Hf O Hf O O Hf O O O Hf O Hf Hf O O Hf Hf O O O Ba O Ca O Ca O Ba O Ba Ba Ba O Ba O", "tags": "1110110010000111110001001100101010111010100110110100000000110000011111112122121211122221112122111121111112211221122212222121222211221112112221121111111111111111", "positions_angstrom": [[0.44, 1.809, 12.395], [10.425, 4.713, 9.633], [1.308, 0.692, 9.21], [2.556, 7.418, 8.595], [1.823, 9.112, 16.606], [5.596, 1.846, 10.88], [2.048, 0.667, 7.768], [3.734, 3.728, 5.834], [1.35, 9.629, 9.697], [0.396, 8.59, 7.55], [4.088, 7.032, 8.244], [5.14, 9.681, 6.715], [4.251, 5.845, 7.157], [2.172, 10.129, 15.314], [2.879, 0.94, 13.066], [7.197, 3.428, 12.429], [0.243, 7.348, 9.883], [1.613, 5.682, 11.509], [7.866, 5.01, 7.445], [4.957, 4.532, 6.519], [5.914, 10.472, 7.917], [10.385, 1.476, 9.118], [1.022, 4.642, 8.408], [4.654, 8.32, 7.455], [8.377, 10.424, 8.959], [6.506, 9.101, 10.16], [7.579, 8.41, 7.746], [7.849, 2.363, 8.185], [7.6, 3.155, 14.011], [9.134, 9.117, 5.673], [0.503, 8.123, 16.476], [1.551, 3.405, 7.496], [7.01, 4.045, 9.882], [1.189, 8.236, 8.898], [4.174, 9.219, 13.788], [0.203, 5.981, 10.742], [4.085, 7.543, 11.921], [7.139, 3.821, 8.265], [4.271, 5.026, 11.29], [9.204, 5.132, 5.302], [2.761, 4.655, 10.956], [6.347, 9.361, 5.64], [3.873, 10.435, 6.042], [2.416, 4.7, 9.346], [3.474, 0.052, 14.391], [7.524, 7.031, 5.559], [6.519, 6.476, 11.76], [7.398, 1.58, 14.368], [2.306, 0.413, 6.184], [2.211, 1.312, 10.42], [7.704, 5.474, 5.897], [7.001, 9.549, 8.74], [0.225, 5.644, 5.69], [2.143, 3.384, 5.954], [7.676, 8.526, 6.12], [5.615, 3.677, 7.736], [6.231, 4.824, 5.49], [2.024, 1.841, 5.451], [4.927, 6.789, 9.563], [8.313, 1.986, 10.684], [0.423, 7.21, 5.234], [0.58, 5.734, 7.284], [1.295, 9.807, 5.518], [1.266, 4.502, 5.125], [0.193, 8.676, 5.959], [5.084, 6.456, 11.175], [6.822, 2.8, 10.968], [8.742, 1.447, 9.204], [9.596, 5.89, 11.852], [3.598, 7.627, 13.522], [2.535, 3.332, 11.874], [1.96, 1.821, 11.992], [9.126, 7.157, 22.04], [0.776, 3.476, 19.732], [7.376, 9.91, 23.814], [5.629, 8.621, 23.434], [5.202, 6.941, 18.498], [2.13, 4.637, 21.85], [1.408, 8.106, 19.36], [3.88, 2.227, 23.872], [10.405, 6.036, 20.168], [7.103, 2.401, 16.935], [1.699, 5.873, 17.893], [9.132, 3.379, 23.438], [0.378, 0.793, 22.34], [5.634, 4.629, 21.853], [0.382, 2.227, 23.867], [2.823, 3.232, 18.047], [3.408, 1.182, 20.147], [5.792, 4.857, 17.374], [9.127, 8.622, 23.432], [9.693, 0.401, 18.499], [3.873, 9.912, 23.808], [7.377, 7.47, 23.86], [3.793, 8.79, 19.807], [5.793, 0.375, 17.865], [10.26, 2.129, 17.619], [7.612, 3.811, 19.004], [7.378, 6.038, 22.334], [6.563, 0.569, 15.987], [6.696, 9.062, 15.788], [4.594, 0.936, 15.151], [6.476, 1.985, 18.778], [9.663, 4.989, 17.822], [2.238, 10.046, 19.706], [3.875, 7.472, 23.86], [3.878, 4.667, 23.806], [3.21, 7.138, 18.828], [8.62, 8.505, 16.144], [0.373, 9.913, 23.804], [3.876, 6.04, 22.334], [0.04, 7.061, 18.432], [7.341, 6.079, 20.241], [7.382, 2.225, 23.875], [3.878, 0.793, 22.346], [0.38, 4.668, 23.801], [1.0, 3.825, 17.489], [5.632, 9.88, 21.855], [2.128, 7.16, 22.036], [5.632, 3.376, 23.44], [2.131, 1.908, 22.052], [4.33, 6.535, 14.465], [5.628, 7.154, 22.044], [1.393, 3.771, 15.597], [2.125, 9.883, 21.85], [9.13, 4.632, 21.85], [2.131, 3.379, 23.436], [5.631, 1.904, 22.059], [2.929, 3.218, 19.973], [1.389, 10.226, 17.767], [9.128, 1.908, 22.054], [7.379, 0.791, 22.347], [9.224, 8.668, 18.362], [7.978, 0.902, 19.599], [0.416, 0.48, 20.148], [2.127, 8.624, 23.429], [3.762, 5.497, 20.106], [5.759, 5.152, 19.456], [0.377, 6.042, 22.328], [7.382, 4.666, 23.808], [9.122, 9.883, 21.854], [9.468, 4.317, 19.826], [7.623, 4.539, 16.846], [0.378, 7.472, 23.856], [9.199, 8.319, 14.346], [2.03, 7.661, 13.661], [8.193, 8.162, 11.986], [6.793, 4.163, 14.988], [9.573, 3.533, 11.885], [8.678, 0.057, 16.604], [5.489, 7.22, 16.224], [7.923, 6.564, 16.503], [6.594, 8.76, 19.627], [9.168, 3.558, 14.113], [0.334, 6.153, 14.417], [4.075, 3.877, 15.396], [4.42, 10.158, 10.945], [3.134, 8.242, 17.009], [10.364, 1.401, 14.984], [5.027, 3.19, 19.575]]}, "structure_after_r2SCAN": {"cell_angstrom": [10.5, 10.5, 29.0], "elements": "O O Si O Si O O O O O Si Si O O O O O O O Si O O Si O O O O O Si O O O O Si O Si O Si O O Si O O O Si O O O Si O Si Si Si Si Si O O O O O O O O O Si Si Si Si O Si O Si O O O Hf O O O O O O O Hf Hf O O O O O Hf Hf O O O O O O Hf Hf O O Hf O Hf O O Hf Hf O Hf Hf O O Hf O Hf O O Hf O O O O O O Hf O Hf O O Hf O O O Hf O Hf Hf O O Hf Hf O O O Ba O Ca O Ca O Ba O Ba Ba Ba O Ba O", "tags": "1110110010000111110001001100101010111010100110110100000000110000011111112122121211122221112122111121111112211221122212222121222211221112112221121111111111111111", "positions_angstrom": [[0.292, 2.109, 12.319], [10.412, 4.723, 9.623], [1.24, 0.706, 9.167], [2.556, 7.418, 8.595], [1.286, 9.538, 16.432], [5.504, 1.929, 10.681], [2.048, 0.667, 7.768], [3.734, 3.728, 5.834], [1.336, 9.651, 9.676], [0.396, 8.59, 7.55], [4.088, 7.032, 8.244], [5.14, 9.681, 6.715], [4.251, 5.845, 7.157], [1.649, 10.411, 15.059], [2.643, 0.949, 12.847], [6.945, 3.619, 12.303], [0.232, 7.351, 9.85], [1.55, 5.666, 11.52], [7.866, 5.01, 7.445], [4.957, 4.532, 6.519], [5.914, 10.472, 7.917], [10.315, 1.472, 9.057], [1.022, 4.642, 8.408], [4.654, 8.32, 7.455], [8.349, 10.424, 9.041], [6.414, 9.112, 10.126], [7.579, 8.41, 7.746], [7.849, 2.363, 8.185], [7.159, 3.462, 13.928], [9.134, 9.117, 5.673], [-0.056, 8.596, 16.304], [1.551, 3.405, 7.496], [7.025, 4.129, 9.847], [1.189, 8.236, 8.898], [3.747, 9.283, 13.805], [0.174, 6.002, 10.73], [3.827, 7.699, 11.79], [7.139, 3.821, 8.265], [4.219, 5.163, 11.341], [9.204, 5.132, 5.302], [2.745, 4.707, 10.958], [6.347, 9.361, 5.64], [3.873, 10.435, 6.042], [2.411, 4.739, 9.341], [3.053, 0.185, 14.255], [7.524, 7.031, 5.559], [6.332, 6.751, 11.931], [6.825, 1.918, 14.273], [2.306, 0.413, 6.184], [2.072, 1.433, 10.339], [7.704, 5.474, 5.897], [7.001, 9.549, 8.74], [0.225, 5.644, 5.69], [2.143, 3.384, 5.954], [7.676, 8.526, 6.12], [5.615, 3.677, 7.736], [6.231, 4.824, 5.49], [2.024, 1.841, 5.451], [4.927, 6.81, 9.568], [8.22, 2.04, 10.702], [0.423, 7.21, 5.234], [0.58, 5.734, 7.284], [1.295, 9.807, 5.518], [1.266, 4.502, 5.125], [0.193, 8.676, 5.959], [4.958, 6.626, 11.216], [6.711, 2.878, 10.888], [8.692, 1.464, 9.246], [9.523, 5.989, 11.801], [3.046, 7.824, 13.266], [2.596, 3.36, 11.835], [1.796, 1.961, 11.887], [8.541, 7.702, 21.808], [0.187, 3.968, 19.54], [6.791, 10.455, 23.581], [5.044, 9.166, 23.202], [4.588, 7.42, 18.257], [1.546, 5.182, 21.618], [0.812, 8.608, 19.121], [3.295, 2.772, 23.64], [9.822, 6.523, 19.955], [6.375, 2.867, 16.777], [1.082, 6.343, 17.664], [8.548, 3.923, 23.206], [-0.207, 1.338, 22.107], [5.049, 5.174, 21.621], [-0.203, 2.772, 23.635], [2.232, 3.715, 17.865], [2.834, 1.697, 19.933], [5.262, 5.376, 17.12], [8.542, 9.167, 23.2], [9.02, 0.865, 18.388], [3.288, 10.456, 23.576], [6.792, 8.014, 23.628], [3.196, 9.278, 19.579], [5.203, 0.822, 17.78], [9.634, 2.567, 17.454], [7.01, 4.283, 18.818], [6.793, 6.583, 22.102], [6.011, 0.952, 15.905], [6.117, 9.438, 15.724], [4.088, 1.127, 15.044], [5.836, 2.475, 18.64], [9.086, 5.413, 17.635], [1.676, 10.562, 19.478], [3.29, 8.017, 23.628], [3.293, 5.212, 23.573], [2.603, 7.609, 18.63], [8.05, 8.932, 15.976], [-0.211, 10.458, 23.572], [3.292, 6.585, 22.102], [-0.558, 7.534, 18.24], [6.758, 6.594, 19.997], [6.797, 2.77, 23.642], [3.294, 1.338, 22.114], [-0.205, 5.213, 23.569], [0.398, 4.249, 17.305], [5.047, 10.425, 21.623], [1.544, 7.705, 21.804], [5.048, 3.92, 23.208], [1.546, 2.452, 21.819], [3.477, 6.673, 14.323], [5.043, 7.699, 21.811], [0.876, 4.134, 15.437], [1.541, 10.428, 21.618], [8.545, 5.177, 21.618], [1.546, 3.924, 23.204], [5.046, 2.449, 21.826], [2.33, 3.75, 19.792], [0.927, 10.725, 17.514], [8.544, 2.453, 21.822], [6.795, 1.335, 22.115], [8.646, 9.167, 18.188], [7.358, 1.414, 19.485], [-0.16, 0.979, 19.916], [1.542, 9.168, 23.197], [3.168, 6.001, 19.884], [5.182, 5.67, 19.214], [-0.208, 6.587, 22.096], [6.798, 5.211, 23.576], [8.537, 10.428, 21.621], [8.869, 4.796, 19.629], [7.093, 4.986, 16.642], [-0.206, 8.017, 23.624], [8.715, 8.87, 14.197], [1.494, 8.056, 13.079], [8.201, 8.298, 11.823], [6.334, 4.565, 14.772], [9.313, 3.736, 11.946], [8.073, 0.505, 16.471], [4.803, 7.634, 15.953], [7.479, 6.983, 16.292], [5.943, 9.264, 19.399], [8.733, 3.795, 14.124], [0.074, 6.575, 14.407], [3.573, 4.116, 15.345], [4.32, 10.278, 10.866], [2.581, 8.628, 16.778], [9.927, 1.651, 14.912], [4.411, 3.728, 19.35]]}, "run_times": ["melt and quench of 2 cells with the learned potential PET-MAD, 64 runs (160 atoms): 2,040 to 4,809 s each on 4 vCPUs (AMD EPYC, Intel Xeon).", "r²SCAN relaxation, 128 runs (160 atoms): 93 to 1,182 s each on 16 vCPUs (AMD EPYC, Intel Xeon).", "HSE06 single point, 4 runs (160 atoms): 399 to 710 s each on 16 vCPUs (AMD EPYC, Intel Xeon)."]}